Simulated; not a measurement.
{"formula": "V3Cr3Mn2", "space_group": "Pmmm", "property": "magnetic ordering temperature, exchange couplings and magnons", "method": {"name": "r²SCAN linear response, with a classical Monte Carlo", "program": "The DFT code and UppASD 6.0.2"}, "notes": ["The spins are turned slightly, with all the electrons free to relax, and the energy is mapped on E = −Σ J e·e over pairs of unit vectors, so a positive J favours parallel spins.", "The Curie–Weiss temperature is much rougher than an ordering temperature, and can have the wrong sign where couplings compete.", "A coupling's neighbours are the number of such pairs that an atom of its first site has, on average.", "An element's sites are numbered as they come in the structure.", "The remaining notes are on the crystal's structure and ground state.", "r²SCAN puts the magnetic metals Cr, Fe and Co too low in energy beside many of their compounds, so one that has been made can seem unstable, most of all where that element is among its competing phases.", "r²SCAN can give a metal moments that are too large, or that the real one lacks, and can choose the wrong order.", "r²SCAN's large moments on V or Cr made several metals' volumes over 5% too large in our tests."], "caution": "Some of these results are doubtful; see the notes after them.", "structure": {"cell": {"a": 4.17, "b": 4.187, "c": 5.94}, "sites": [["V", "1a", 0, 0, 0], ["V", "1c", 0, 0, 0.5], ["V", "1f", 0.5, 0.5, 0], ["Cr", "1h", 0.5, 0.5, 0.5], ["Cr", "2r", 0, 0.5, 0.2508], ["Mn", "2s", 0.5, 0, 0.2495]], "relaxed_in": "r²SCAN", "starting_structure": "a calculated one from the Alexandria database"}, "values": {"curie_temperature_K": 2630, "mean_field_temperature_K": 3640, "curie_weiss_temperature_K": -7160, "model_keeps_the_order": true, "magnon_bandwidth_meV": 926, "spin_wave_stiffness_meV_Å2": 17800, "exchange_stiffness_pJ_per_m": 53, "mean_spins_with_what_they_induce_μB": {"V1": 1.89, "V2": 1.96, "V3": 1.94, "Cr1": 2.75, "Cr2": 2.16, "Mn": 2.49}, "chief_couplings": [{"pair": "Cr1–Cr2", "distance_Å": 2.56, "neighbours": 4, "spins": "opposed", "J_meV": -178.2}, {"pair": "V1–Mn", "distance_Å": 2.56, "neighbours": 4, "spins": "opposed", "J_meV": -157.8}, {"pair": "V2–Mn", "distance_Å": 2.56, "neighbours": 4, "spins": "opposed", "J_meV": -152.4}, {"pair": "V3–Cr2", "distance_Å": 2.56, "neighbours": 4, "spins": "opposed", "J_meV": -136.5}, {"pair": "V2–Cr2", "distance_Å": 2.56, "neighbours": 4, "spins": "opposed", "J_meV": -140.1}, {"pair": "V3–Mn", "distance_Å": 2.56, "neighbours": 4, "spins": "opposed", "J_meV": -151.6}, {"pair": "Cr1–Mn", "distance_Å": 2.57, "neighbours": 4, "spins": "opposed", "J_meV": -146.2}]}, "ground_state": {"method": "r²SCAN", "program": "dft", "energy_above_hull_meV_per_atom": 21, "magnetic_order": "ferrimagnetic"}, "notes_on_the_results": {"notes": ["Its ordering temperature is far above any that has been measured, so it is probably much too high.", "In this calculation it is a metal.", "All of one atom's couplings add up to: V1 +836, V2 +912, V3 +885, Cr1 +1100, Cr2 +958, Mn +923 meV. In such a sum each counts as positive where it favours this order. The model fades them out between 12 and 24 Å, and each sum is of the faded ones, though the chief couplings are given whole. Couplings that aren't listed change these sums markedly. In the model, parallel spins lie 1400 meV per spin above this order, with the structure held.", "In the model this order is stable against every small turn, so no spiral, canting or other order lies lower.", "Couplings that oppose this order cancel 35% of those that favour it. The Monte Carlo's figure is sensitive to errors in that share. In a ferrimagnet the Curie–Weiss temperature describes only the susceptibility far above the transition, and says little about the transition itself.", "The magnons are from linear spin-wave theory without anisotropy. The higher magnons would be broadened by the electrons' spin flips.", "The response is on a k-mesh of 864 points, with a smearing of 0.1 eV.", "A metal's distant couplings converge slowly. In our test on 142 metals of up to 16 atoms, by the force theorem, a k-mesh 1.5 times as fine, with the couplings faded out by 36 Å, changed the mean-field temperature by a median 1%. It changed those stiffnesses and magnon speeds that we would give as values by a median 3%, and one in ten by over 14%, and it reversed the order's stability against small turns in 9 of the metals."]}, "run_times": {"this_property": ["r²SCAN single point (8 atoms, 150 k-points, spin-polarised, light settings): 10 s on 4 vCPUs (AMD EPYC).", "r²SCAN single point with exchange couplings (8 atoms, 864 k-points, spin-polarised): 7.6 min on 8 vCPUs (Intel Xeon).", "UppASD, classical Heisenberg Monte Carlo temperature scan with the model's ground state and spin waves (8 spins and 17,984 couplings per cell, supercells of some thousands of spins): 19 min on 4 vCPUs (AMD EPYC).", "Together these used 2.3 vCPU-hours."]}}